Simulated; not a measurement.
{"formula": "ZrSe2", "space_group": "P-3m1", "property": "an insulator's gap by GW with its levels iterated, and r²SCAN's screening held", "method": {"name": "evGW₀, starting from the crystal as relaxed in r²SCAN+rVV10", "program": "VASP 6.6.1; our DFT code", "as_run": ["evGW₀, by VASP on top of our DFT code's G₀W₀, on the structure that r²SCAN+rVV10 relaxed in our DFT code, without spin–orbit coupling or phonons. The levels in G are iterated, while the orbitals and the screening stay r²SCAN's."], "by_quantity": ["band gap, least direct gap: evGW₀"], "in_general": "The quasiparticle levels are put back into the Green's function until they reproduce themselves, while the orbitals and the screening stay r²SCAN's. That suits s and p semiconductors, and fails where r²SCAN's bands are poor. Spin–orbit coupling and phonons are left out. On nine simple solids it missed measured gaps, with phonons' effect removed, by 0.1 eV on average and 0.4 at worst. Our DFT code calculates the first step and VASP the further cycles. Our own scripts extrapolate the first step in plane waves and k-points, add the cycles' change, and interpolate onto denser bands."}, "notes": ["evGW₀, by VASP on top of our DFT code's G₀W₀, on the structure that r²SCAN+rVV10 relaxed in our DFT code, without spin–orbit coupling or phonons. The levels in G are iterated, while the orbitals and the screening stay r²SCAN's."], "structure": {"cell": {"a": 3.788, "c": 6.183}, "sites": [["Zr", "1a", 0, 0, 0], ["Se", "2d", "1/3", "2/3", 0.2537]], "relaxed_in": "r²SCAN+rVV10", "starting_structure": "a calculated one from the Materials Project"}, "values": {"band_gap_by_evGW₀_in_eV": 1.3, "least_direct_gap_by_evGW₀_in_eV": 2.14}, "notes_on_the_results": {"notes": ["Band gap by evGW₀: 1.30 eV, indirect, from Γ to L. The least direct gap is 2.14 eV, at Γ.", "Between the two edge states r²SCAN gives a gap of 0.61 eV, one step of GW from it gives 1.21 and evGW₀ gives 1.30.", "One step keeps only the share Z of the correction, 0.75 at the top and 0.75 at the bottom, and iterating the levels restores part of the rest.", "Convergence: the first step is our DFT code's, extrapolated in its k-mesh and basis, with a remainder that is fitted to higher cutoffs in small cells. What the cycles add to it is VASP's, on 48 k-points with the screening cut off at 100 eV. The numerical error is about ±0.09 eV, its largest part from the first step's extrapolations."], "on_the_method": {"caveats": ["The numerical error is about ±0.09 eV, its largest part from the first step's extrapolations."], "uncertainty_of_the_calculation": {"band gap": "0.09 eV"}}}, "run_times": {"this_calculation": ["Our DFT code, G₀W₀@r²SCAN quasiparticle energies with their ground state, 5 runs (3 atoms): from 3 s (2×2×2 k-mesh, 196 bands, 100 eV screening cutoff) to 3.5 min (2×2×2 k-mesh, 1,418 bands, 400 eV screening cutoff) on 4 vCPUs, summing to 7.8 min.", "Our DFT code, G₀W₀@r²SCAN quasiparticle energies with their ground state (3 atoms, 240 k-points, 196 bands, 100 eV screening cutoff): 3.1 min on 16 vCPUs (AMD EPYC).", "Our DFT code, r²SCAN+rVV10 single point with band energies (3 atoms, 320 k-points, bands at 45 k-points): 3 s on 4 vCPUs (AMD EPYC)."]}}